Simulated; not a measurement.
{"material": "amorphous SiO₂/largely crystalline HfO₂ with an oxide layer of 50% In and 50% Zr", "family": "dipole layers between amorphous silica and largely crystalline hafnia", "design": {"dopant": "Zr", "codopant": "In", "share": 50}, "added_cations_1e14_per_cm2": {"In": 3.63, "Zr": 3.63}, "method": "Learned potentials made this structure. NEP89 quenched the two films, and PET-MAD relaxed them, and then, with every mass set to 25 u, melted the middle of the stack at 5000 K, held it at 3200 K for 4.5 ps, cooled it to 1400 K in 9 ps and then to 100 K, and relaxed it. r²SCAN at 500 eV (PAW, Γ point, dipole correction) then relaxed it for up to 12 steps, towards 0.12 eV/Å. Atoms tagged 0 stayed where the potentials put them, and those tagged 2 moved as one body. The undoped stacks' and crystalline oxides' values were calculated beforehand in the DFT code, with the same PAW files. A threshold shift is the vacuum step of a blank, which is the same stack with a layer of HfO₂, less this stack's.", "check_against_measurements": "This method missed its check: for six elements, differences between mean shifts were 0.32 V off, where 0.25 was allowed and predicting no change gives 0.44. That supports a large change's direction, and not its size. The other quantities are unchecked. No measured shift was compared for In. No measured shift was compared for Zr.", "limits": "There is no silicon channel, gate metal or fixed charge, and the layer was put at the interface by hand. The potentials have no explicit long-range electrostatics. PET-MAD's energies favour large dipoles more than r²SCAN's do, so it probably exaggerates differences between layers. The slab's free faces can set its gap. The melt's height is fixed by an assumed volume for each oxide, which the added thickness mostly repeats.", "note": "This is one small glass. Its step scatters from glass to glass by 0.6 to 1.2 V, depending on the layer, so only the mean of many is a prediction. A state's shares are as the DFT code divides it among the atoms, and another division would give other shares.", "zero_of_the_shifts": "The blank only adds HfO₂ to HfO₂, which should shift nothing, yet its vacuum step lies 0.26 ± 0.05 V from that of the stack with no layer, for an unknown cause. So the zero of these shifts is unsure by about that much, and those from the blank were mostly more negative than the measured ones. This layer's mean shift is negative from the blank and positive from the stack with no layer, so the calculation doesn't show which way it moves a threshold.", "threshold_shift_of_all_cells_V": {"mean": -0.121, "standard_error": 0.066, "cells": 128, "mean_from_the_stack_with_no_layer": 0.144}, "r2SCAN": {"vacuum_step_hafnia_less_silica_eV": -1.516, "slab_gap_eV": 3.289, "highest_filled_state_shares": {"O": 0.95, "Si": 0.0, "Hf": 0.03, "In": 0.01, "Zr": 0.0}, "lowest_empty_state_shares": {"O": 0.54, "Si": 0.03, "Hf": 0.04, "In": 0.38, "Zr": 0.01}, "threshold_shift_V": -0.072, "largest_force_left_eV_per_angstrom": 0.069, "dopants": {"In": {"effective_coordination_number": 4.47, "oxygen_bond_angstrom": 2.116, "share_of_its_oxygens_on_Si": 0.4, "share_of_its_oxygens_on_Hf": 0.47}, "Zr": {"effective_coordination_number": 4.74, "oxygen_bond_angstrom": 2.068, "share_of_its_oxygens_on_Si": 0.42, "share_of_its_oxygens_on_Hf": 0.53}}, "Si_O_Si_bridges": 41, "oxygens_on_one_Si": 14, "O_O_bonds": 0}, "structure_from_the_learned_potentials": {"cell_angstrom": [10.5, 10.5, 29.0], "elements": "O Si O O Si O O O O O O O Si Si O O Si Si O O Si O O O O O O Si Si O Si Si O Si Si Si O Si O O O Si Si O O O O O Si Si O O Si Si O O O O O O Si O O O O Si O O O O Si O O O O Hf O O Hf O O O O O O O Hf O O O O O O Hf O O O O Hf O O O Hf Hf O O Hf Hf O O O O O O O O Hf O Hf O Hf Hf O Hf O Hf O Hf O Hf Hf O Hf O O Hf O Hf Hf O O Hf O Hf O O In In Zr O O In Zr O O O O O In Zr O O Zr O O O", "tags": "1110101000100111000001001001111110110001010111110001001000010100101100101222221122111122212121221122121111222111111212221222212121112121222112111111111111111111111111", "positions_angstrom": [[2.036, 5.382, 10.058], [7.466, 1.978, 17.202], [8.094, 2.376, 12.543], [10.174, 3.996, 5.286], [4.723, 2.589, 11.089], [6.128, 1.006, 5.764], [5.337, 1.679, 9.941], [4.032, 7.667, 8.387], [0.287, 7.834, 7.602], [8.171, 8.088, 7.951], [5.435, 3.019, 12.46], [9.475, 1.37, 5.677], [5.433, 10.312, 6.658], [2.996, 4.193, 9.511], [9.973, 8.758, 9.925], [8.827, 10.319, 12.165], [9.619, 8.668, 8.352], [2.504, 10.096, 6.92], [2.319, 4.42, 5.664], [2.261, 8.677, 6.118], [0.765, 8.012, 6.057], [6.987, 6.994, 10.06], [1.303, 0.606, 6.547], [10.314, 9.224, 5.447], [9.31, 8.975, 14.448], [5.412, 8.695, 6.341], [7.575, 3.194, 5.588], [0.791, 8.923, 10.844], [3.049, 10.498, 11.534], [4.294, 3.996, 10.439], [7.083, 6.796, 11.682], [7.695, 0.958, 11.825], [10.102, 4.224, 9.929], [4.936, 7.294, 7.083], [4.792, 6.766, 13.625], [1.019, 4.221, 10.709], [6.409, 2.52, 7.89], [6.594, 1.3, 8.952], [6.242, 6.45, 7.53], [1.926, 3.012, 9.955], [8.523, 5.543, 8.51], [9.203, 8.906, 12.869], [10.264, 0.127, 6.331], [7.728, 1.071, 10.113], [0.951, 4.29, 12.277], [3.979, 9.545, 10.57], [8.259, 7.735, 12.291], [1.496, 10.39, 11.048], [9.132, 2.937, 5.994], [0.816, 5.0, 5.918], [6.099, 10.469, 8.141], [1.984, 7.987, 10.251], [6.217, 2.586, 6.265], [9.75, 4.507, 8.384], [0.352, 4.231, 15.004], [9.269, 3.171, 7.599], [0.504, 5.069, 7.516], [4.152, 6.164, 6.207], [0.719, 6.55, 5.354], [3.584, 1.535, 11.755], [3.755, 4.588, 6.437], [6.737, 4.604, 19.747], [2.544, 9.824, 8.512], [3.454, 4.271, 8.001], [0.304, 8.511, 12.368], [7.463, 6.754, 8.523], [7.336, 5.253, 12.073], [5.643, 5.611, 14.401], [3.888, 0.28, 6.517], [4.923, 3.544, 5.939], [3.22, 8.66, 9.411], [9.679, 10.195, 7.794], [6.74, 7.218, 19.492], [2.891, 2.315, 21.694], [0.165, 2.306, 21.889], [4.295, 7.556, 22.184], [2.923, 0.558, 23.645], [8.175, 0.558, 23.645], [5.088, 9.067, 16.432], [5.674, 7.28, 12.36], [0.159, 5.803, 21.893], [8.169, 4.057, 23.66], [3.124, 2.608, 17.674], [8.297, 5.63, 17.48], [9.698, 0.565, 20.064], [2.942, 5.642, 18.851], [9.542, 4.053, 22.184], [2.919, 4.055, 23.655], [0.484, 0.551, 23.704], [0.509, 5.586, 17.779], [2.882, 5.8, 21.697], [3.156, 10.024, 13.102], [8.132, 5.801, 21.699], [8.281, 5.922, 19.478], [8.142, 2.317, 21.699], [0.166, 9.301, 21.885], [4.425, 7.935, 14.738], [4.272, 7.563, 20.124], [1.633, 2.306, 23.276], [8.172, 7.554, 23.65], [1.44, 0.98, 18.991], [5.73, 7.561, 23.714], [6.845, 6.06, 16.099], [7.13, 9.324, 19.563], [3.115, 4.817, 15.636], [6.735, 0.654, 20.117], [4.295, 4.057, 22.184], [6.884, 2.309, 23.281], [5.412, 9.306, 21.892], [3.876, 7.728, 17.473], [5.522, 9.426, 18.417], [6.897, 8.055, 16.191], [8.744, 9.029, 18.387], [5.708, 2.825, 14.879], [4.465, 3.738, 20.009], [0.48, 7.554, 23.709], [4.99, 5.816, 19.239], [5.735, 0.557, 23.707], [9.547, 7.552, 22.181], [5.728, 4.057, 23.713], [10.242, 2.42, 19.293], [4.301, 0.559, 22.18], [2.92, 7.554, 23.651], [6.879, 5.806, 23.284], [5.416, 2.31, 21.891], [6.444, 2.57, 19.788], [5.408, 5.809, 21.898], [0.131, 9.653, 18.898], [2.889, 9.304, 21.696], [1.091, 5.639, 19.662], [1.923, 1.166, 16.8], [3.197, 10.209, 17.228], [1.632, 9.301, 23.276], [0.214, 2.629, 17.378], [8.141, 9.304, 21.697], [2.966, 2.314, 19.622], [0.478, 4.053, 23.71], [9.552, 0.553, 22.179], [6.882, 9.306, 23.278], [3.965, 0.59, 20.042], [9.823, 7.172, 20.049], [1.628, 5.801, 23.28], [9.6, 4.314, 20.014], [3.518, 9.172, 19.141], [6.271, 0.515, 12.491], [8.225, 2.8, 16.071], [2.38, 6.389, 16.88], [1.797, 5.142, 13.932], [7.142, 3.873, 13.473], [1.642, 8.411, 19.117], [7.434, 0.405, 16.949], [2.383, 8.296, 13.875], [4.829, 1.243, 13.79], [5.388, 5.242, 17.291], [5.307, 0.032, 15.18], [8.122, 5.063, 14.932], [3.138, 1.882, 15.245], [3.277, 6.447, 13.055], [8.711, 9.494, 16.266], [4.356, 3.404, 16.244], [5.952, 2.457, 17.746], [1.416, 7.054, 15.108], [9.672, 4.256, 16.415], [0.248, 10.234, 16.967], [1.416, 3.619, 19.858], [8.234, 2.422, 18.642]]}, "structure_after_r2SCAN": {"cell_angstrom": [10.5, 10.5, 29.0], "elements": "O Si O O Si O O O O O O O Si Si O O Si Si O O Si O O O O O O Si Si O Si Si O Si Si Si O Si O O O Si Si O O O O O Si Si O O Si Si O O O O O O Si O O O O Si O O O O Si O O O O Hf O O Hf O O O O O O O Hf O O O O O O Hf O O O O Hf O O O Hf Hf O O Hf Hf O O O O O O O O Hf O Hf O Hf Hf O Hf O Hf O Hf O Hf Hf O Hf O O Hf O Hf Hf O O Hf O Hf O O In In Zr O O In Zr O O O O O In Zr O O Zr O O O", "tags": "1110101000100111000001001001111110110001010111110001001000010100101100101222221122111122212121221122121111222111111212221222212121112121222112111111111111111111111111", "positions_angstrom": [[2.03, 5.276, 10.104], [7.667, 1.388, 17.069], [8.184, 2.118, 12.44], [10.174, 3.996, 5.286], [4.69, 2.452, 11.108], [6.128, 1.006, 5.764], [5.338, 1.609, 9.94], [4.032, 7.667, 8.387], [0.287, 7.834, 7.602], [8.171, 8.088, 7.951], [5.462, 2.826, 12.453], [9.475, 1.37, 5.677], [5.433, 10.312, 6.658], [2.99, 4.111, 9.504], [9.979, 8.703, 9.916], [8.879, 10.062, 12.059], [9.619, 8.668, 8.352], [2.504, 10.096, 6.92], [2.319, 4.42, 5.664], [2.261, 8.677, 6.118], [0.765, 8.012, 6.057], [6.98, 6.949, 10.049], [1.303, 0.606, 6.547], [10.314, 9.224, 5.447], [9.49, 8.736, 14.332], [5.412, 8.695, 6.341], [7.575, 3.194, 5.588], [0.82, 8.801, 10.799], [3.043, 10.338, 11.566], [4.242, 3.864, 10.486], [7.155, 6.592, 11.625], [7.766, 0.721, 11.711], [10.088, 4.18, 9.921], [4.936, 7.294, 7.083], [4.919, 6.428, 13.574], [1.008, 4.083, 10.675], [6.409, 2.52, 7.89], [6.594, 1.3, 8.952], [6.242, 6.45, 7.53], [1.906, 2.914, 9.856], [8.523, 5.543, 8.51], [9.297, 8.662, 12.769], [10.264, 0.127, 6.331], [7.768, 0.972, 10.036], [0.961, 4.042, 12.244], [3.989, 9.456, 10.563], [8.372, 7.458, 12.249], [1.495, 10.268, 11.068], [9.132, 2.937, 5.994], [0.816, 5.0, 5.918], [6.099, 10.469, 8.141], [1.999, 7.894, 10.165], [6.217, 2.586, 6.265], [9.75, 4.507, 8.384], [0.603, 3.69, 14.932], [9.269, 3.171, 7.599], [0.504, 5.069, 7.516], [4.152, 6.164, 6.207], [0.719, 6.55, 5.354], [3.594, 1.362, 11.79], [3.755, 4.588, 6.437], [7.029, 3.936, 19.62], [2.544, 9.824, 8.512], [3.454, 4.271, 8.001], [0.384, 8.269, 12.283], [7.463, 6.754, 8.523], [7.408, 5.027, 11.916], [5.821, 5.286, 14.315], [3.888, 0.28, 6.517], [4.923, 3.544, 5.939], [3.217, 8.639, 9.381], [9.679, 10.195, 7.794], [7.019, 6.562, 19.384], [3.183, 1.64, 21.543], [0.457, 1.631, 21.738], [4.587, 6.881, 22.034], [3.215, -0.118, 23.494], [8.467, -0.117, 23.495], [5.326, 8.658, 16.301], [5.776, 7.049, 12.354], [0.451, 5.128, 21.742], [8.461, 3.382, 23.509], [3.338, 2.05, 17.549], [8.542, 5.066, 17.341], [9.978, -0.099, 19.922], [3.223, 5.017, 18.698], [9.834, 3.378, 22.034], [3.211, 3.38, 23.504], [0.776, -0.124, 23.553], [0.758, 4.964, 17.668], [3.174, 5.125, 21.546], [3.177, 9.738, 13.083], [8.424, 5.126, 21.548], [8.56, 5.27, 19.342], [8.434, 1.642, 21.548], [0.458, 8.626, 21.735], [4.516, 7.588, 14.665], [4.546, 6.91, 19.982], [1.925, 1.63, 23.126], [8.464, 6.879, 23.499], [1.693, 0.355, 18.843], [6.022, 6.886, 23.563], [7.068, 5.563, 16.012], [7.392, 8.679, 19.461], [3.322, 4.39, 15.536], [7.014, -0.004, 20.038], [4.587, 3.382, 22.033], [7.176, 1.634, 23.13], [5.704, 8.63, 21.742], [4.156, 7.209, 17.316], [5.792, 8.803, 18.321], [7.114, 7.544, 16.043], [8.995, 8.407, 18.259], [5.885, 2.449, 14.829], [4.729, 3.082, 19.877], [0.772, 6.879, 23.558], [5.263, 5.151, 19.156], [6.027, -0.118, 23.556], [9.839, 6.877, 22.031], [6.02, 3.382, 23.562], [10.493, 1.764, 19.144], [4.593, -0.116, 22.03], [3.212, 6.879, 23.501], [7.171, 5.131, 23.134], [5.708, 1.635, 21.741], [6.704, 1.908, 19.664], [5.7, 5.134, 21.747], [0.406, 9.013, 18.73], [3.182, 8.629, 21.545], [1.376, 4.96, 19.528], [2.161, 0.624, 16.637], [3.487, 9.697, 17.081], [1.924, 8.626, 23.126], [0.454, 2.014, 17.241], [8.434, 8.629, 21.546], [3.222, 1.641, 19.474], [0.77, 3.378, 23.56], [9.844, -0.122, 22.028], [7.174, 8.631, 23.128], [4.248, -0.06, 19.899], [10.112, 6.517, 19.912], [1.92, 5.126, 23.13], [9.866, 3.651, 19.864], [3.808, 8.524, 18.998], [6.336, 0.272, 12.33], [8.444, 2.211, 15.957], [2.577, 5.951, 16.8], [1.956, 4.753, 13.874], [7.232, 3.619, 13.3], [1.922, 7.767, 18.873], [7.573, -0.189, 16.82], [2.488, 7.93, 13.781], [4.978, 0.904, 13.744], [5.65, 4.665, 17.196], [5.527, -0.393, 15.016], [8.3, 4.557, 14.82], [3.328, 1.423, 15.125], [3.422, 6.067, 12.988], [8.917, 8.942, 16.194], [4.546, 2.984, 16.2], [6.175, 1.871, 17.645], [1.571, 6.637, 15.03], [9.874, 3.659, 16.291], [0.504, 9.637, 16.831], [1.686, 2.957, 19.728], [8.482, 1.753, 18.507]]}, "run_times": ["melt and quench of 2 cells with the learned potential PET-MAD, 64 runs (166 atoms): 2,356 to 4,833 s each on 4 vCPUs (AMD EPYC, Intel Xeon).", "r²SCAN relaxation, 128 runs (166 atoms): 92 to 1,070 s each on 16 vCPUs (AMD EPYC, Intel Xeon).", "HSE06 single point, 4 runs (166 atoms): 469 to 972 s each on 16 vCPUs (AMD EPYC, Intel Xeon)."]}